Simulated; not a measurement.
{"formula": "SrPdCu4", "space_group": "F-43m", "property": "optical response and colour of a metal", "method": {"name": "r²SCAN", "program": "dft", "known_error": "In our tests on 21 metals, its reflectance near 633 nm missed the measured one by 4 percentage points in the median, but by 19 to 28 in copper, TiN and AuAl₂, and in an earlier test by 38 in VN."}, "notes": ["The spectrum is that of independent particles, without local fields or spin–orbit coupling. The free electrons' damping isn't calculated, but taken as 0.1 eV. The transitions between bands are smeared by 0.1 eV, and their lifetimes, which would smooth peaks and dips, are left out.", "A reflectance is a flat surface's at normal incidence, and the colour is that of its mirror reflection in daylight. They and ε are means over polarisations. The film is free-standing and has that mean ε, and the sunlight is AM1.5G. The sphere is far smaller than the wavelength, and a value for a range is a mean over photon energy.", "r²SCAN puts the filled d bands of Cu too high, so any transitions from them begin too low, in a true metal by some tenths of an eV.", "The lowest plasmon is taken as the first energy at which ε₁ rises through zero with an ε₂ under 2, or under 5 if that zero is sharp. The strongest peak of energy loss can lie far higher. Over 8 eV ε₁ often grazes zero, so the plasmon can be many eV wide, and another zero could have counted. Its energy hasn't been tested against measurement."], "values": {"unscreened_plasma_energy_of_free_electrons_eV": 4.51, "lowest_plasmon_eV": 9.61, "interband_onset_eV": 0.42, "reflectance_percent": {"450 nm": 52, "550 nm": 55, "633 nm": 64, "650 nm": 65}, "permittivity_at_633_nm": {"ε1": -8.8, "ε2": 13}, "interband_ε2": {"0.5 eV": 3.2, "0.75 eV": 23, "1 eV": 83, "1.25 eV": 49, "1.5 eV": 24, "2 eV": 12, "3 eV": 9.9, "5 eV": 5.5}, "plasmonic_quality_−ε1/ε2_at_633_nm": 0.68, "colour_CIELAB": {"L*": 80, "a*": 3, "b*": 3, "C*": 4}, "sunlight_absorbed_by_an_opaque_piece_percent": 35, "daylight_through_a_10_nm_film_percent": 32, "absorption_of_a_small_sphere_in_water_um2_per_um3": {"400 to 700 nm": 22, "700 to 1350 nm": 3.5}, "mean_interband_ε2_from_800_to_2500_nm": 41}, "structure": {"cell": {"a": 7.172}, "sites": [["Sr", "4a", 0, 0, 0], ["Pd", "4c", 0.25, 0.25, 0.25], ["Cu", "16e", 0.6235, 0.6235, 0.6235]], "relaxed_in": "r²SCAN", "starting_structure": "a calculated one from the Alexandria database"}, "ground_state": {"method": "r²SCAN", "program": "dft", "energy_above_hull_meV_per_atom": 120, "magnetic_order": "none"}, "notes_on_the_results": {"notes": ["The mean ε₁ first rises through zero at 0.60 eV, but with an ε₂ of 18 that is too damped to count as a plasmon. The lowest zero that is sharp, or has little loss, is the plasmon at 9.61 eV.", "Up to 8 eV, the mean ε₂ of the transitions between bands has local peaks of 90 at 1.1 eV, 5.9 at 5.2 eV and 4.5 at 6.9 eV. It first reaches 1 at 0.42 eV. A clear window, in which it stays under 1 just above the plasmon, is looked for only where the plasmon lies under 5 eV.", "Between 0.5 and 5 eV, a small sphere of it in water absorbs with its most prominent peak at 4.04 eV, where its cross-section for each volume is 91 μm² per μm³ and ε is −2.0 + 4.1i. The sphere's plasmon needs ε₁ near −3.5 and a small ε₂."]}, "run_times": {"this_property": ["r²SCAN single point with independent-particle optics (6 atoms, 9×9×9 k-mesh, 92 bands, k·p interpolation between the k-points): 52 s on 4 vCPUs (Intel Xeon)."]}}